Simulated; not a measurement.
{"formula": "V3Te2", "space_group": "I4/mmm", "property": "magnetic ground state among collinear orders", "method": {"name": "r²SCAN+rVV10", "program": "dft", "known_error": "On metals of V to Ni other than oxides and halides in our tests, it told rightly whether a magnet has a net moment or is an antiferromagnet in 82 of 96, made strong magnets' net moments 14% too large on average, and gave moments to 13 of 22 that have no magnetic order. Its competing phases and elements may have used one too. Put on one zero, their energies agreed within 0.13 meV per atom in nine of ten, but about one magnetic run in fifty ended in another state."}, "notes": ["The moments are spins alone, and a site's is that within a sphere whose radius is about 0.4 of its atom's shortest bond.", "A label such as V1 counts that element's sites, in the structure's order.", "The values with spin–orbit coupling rest on a further run, with no atom moved and the spins started along c. All the others leave it out.", "The polarisation is averaged over about 0.1 eV.", "Moments that are too large can reverse the polarisation's sign, as they do in iron.", "In our tests, without rVV10, r²SCAN made most magnetic metals' net moments too large, a few by over half. A weak moment can be several times too large, and even a large one may not be real."], "caution": "Some of these results are doubtful; see the notes after them.", "values": {"magnetic_order": "ferrimagnetic", "kind_of_order_is_decided_in_this_method": true, "net_moment_μB_per_formula_unit": 0.87, "magnetisation_T": 0.1, "site_moments_μB": {"V1": 0.7, "V2": [1.4, -1.34]}, "spin_polarisation_at_fermi_level_percent": 5, "with_spin_orbit": {"sizes_of_spin_moments_μB": {"V": {"from": 0.62, "to": 1.39}}, "net_spin_moment_μB_per_formula_unit": 0.75}, "without_it_on_the_same_k_points": {"sizes_of_spin_moments_μB": {"V": {"from": 0.64, "to": 1.39}}, "net_spin_moment_μB_per_formula_unit": 0.76}, "list_of_orders": [{"order": "spins opposed in all of the V2–V2 pairs at 2.57 Å and all at 3.28 Å (1.0 μB on only 2/3 of the V)", "energy_meV_per_magnetic_atom": -11.4}, {"order": "spins opposed in all of the V2–V2 pairs at 2.57 Å and none at 3.28 Å (0.6 μB on only 2/3 of the V)", "energy_meV_per_magnetic_atom": -4.1}, {"order": "parallel spins on V2 with V1 opposed (0.2 μB on only 2/3 of the V)", "energy_meV_per_magnetic_atom": 0}]}, "structure": {"cell": {"a": 3.329, "c": 17.889}, "sites": [["V", "2a", 0, 0, 0], ["V", "4e", 0, 0, 0.4266], ["Te", "4e", 0, 0, 0.1562]], "relaxed_in": "r²SCAN+rVV10", "starting_structure": "a calculated one from the Open Quantum Materials Database"}, "ground_state": {"method": "r²SCAN+rVV10", "program": "dft", "energy_above_hull_meV_per_atom": 247}, "notes_on_the_results": {"notes": ["By their coarse meshes of k-points, the list's energies can be several meV off.", "Spins are opposed in all of the V2–V2 pairs at 2.63 Å and in half of the V1–V2 pairs at 2.70 Å.", "This is the lowest state found from nine collinear starts. The list's distances and energies, per V, are from rougher runs with fewer k-points, on the structure relaxed from parallel spins. The order that ends lowest has all of V2–V2 at 2.57 Å, half of V1–V2 at 2.65 Å and all of V2–V2 at 3.28 Å opposed. With the two compared states relaxed and with the full k-points, this state lies 21 meV per V below the state without moments. The list leaves out the state without moments, which lies at +0.2."]}}